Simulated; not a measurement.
{"formula": "CaGeSiO5", "space_group": "C2/c", "property": "dielectric response", "method": {"name": "r²SCAN perturbation theory, at 0 K", "program": "dft", "known_error": "In our tests against measurements, in r²SCAN, electronic permittivities of main-group and closed-shell compounds were typically 4% too high (65 crystals), and static ones under 20 were 4% off (85, mostly measured at room temperature)."}, "notes": ["The indices and the reflectance, at normal incidence, hold well below the gap and above the vibrations, and the polarisability is by Clausius and Mossotti's relation. A single permittivity is a mean over directions, and the single index and the reflectance follow from the mean electronic permittivity. The principal indices are listed lowest first, and the birefringence is their spread.", "Tensors have x along a and y in the plane of a and b, and a Born tensor is that of the atom at its site's listed position, with a row for each direction of the field. An element's sites are numbered in the structure's order.", "The listed frequencies are harmonic, at Γ and transverse, with each degenerate set given once. Stability away from Γ wasn't calculated.", "The remaining notes are on the crystal's structure and ground state.", "The gap in r²SCAN is typically 20 to 30% too narrow, by our tests."], "values": {"static_permittivity": 10.6, "electronic_permittivity": 3.27, "ionic_permittivity": 7.36, "refractive_index": 1.81, "principal_refractive_indices": [1.786, 1.805, 1.83], "birefringence": 0.045, "reflectance_below_the_gap": 0.083, "electronic_polarisability_Å3_per_formula_unit": 8.89, "static_permittivity_tensor": [[11.8, 0, -0.5], [0, 9.51, 0], [-0.5, 0, 10.6]], "electronic_permittivity_tensor": [[3.19, 0, 0.02], [0, 3.35, 0], [0.02, 0, 3.25]], "born_charges_e": [{"site": "Ca", "mean": 2.45, "tensor": [[2.42, 0, 0.08], [0, 2.69, 0], [0.09, 0, 2.24]]}, {"site": "Ge", "mean": 4.19, "tensor": [[4.15, 0.25, -0.14], [0.3, 4.15, -0.07], [0.2, 0.14, 4.28]]}, {"site": "Si", "mean": 3.26, "tensor": [[3.07, 0, 0.42], [0, 3.55, 0], [-0.2, 0, 3.17]]}, {"site": "O1", "mean": -1.95, "tensor": [[-1.57, 0, 0.57], [0, -1.89, 0], [0.46, 0, -2.4]]}, {"site": "O2", "mean": -1.98, "tensor": [[-1.79, 0.21, 0.14], [0.26, -2.28, -0.46], [0.21, -0.44, -1.86]]}, {"site": "O3", "mean": -2.0, "tensor": [[-2.24, -0.49, -0.61], [-0.38, -1.97, -0.28], [-0.48, -0.32, -1.79]]}], "infrared_active_frequencies_cm-1": [122, 193, 200, 244, 272, 286, 291, 298, 307, 338, 339, 374, 380, 457, 488, 488, 538, 560, 584, 812, 878, 881, 915, 918], "permittivity_that_each_adds": [1.23, 0.04, 0.12, 0.42, 0.18, 0.8, 1.39, 0.06, 0.46, 0.01, 1.11, 0.03, 0.02, 0.22, 0.2, 0.03, 0.05, 0.07, 0.12, 0.26, 0.05, 0.22, 0.09, 0.16], "other_optical_frequencies_cm-1": [95, 145, 181, 234, 245, 312, 337, 339, 342, 372, 385, 453, 519, 551, 553, 598, 740, 866, 886, 901, 988], "highest_polar_longitudinal_frequency_cm-1": 1022}, "structure": {"cell": {"a": 6.483, "b": 8.606, "c": 6.767, "beta": 113.52}, "sites": [["Ca", "4e", 0, 0.3326, 0.25], ["Ge", "4a", 0, 0, 0], ["Si", "4e", 0, 0.6843, 0.25], ["O", "4e", 0, 0.0714, 0.25], ["O", "8f", 0.1014, 0.2063, 0.6121], ["O", "8f", 0.1887, 0.433, 0.9148]], "relaxed_in": "r²SCAN", "starting_structure": "a calculated one from the Open Quantum Materials Database"}, "ground_state": {"method": "r²SCAN", "program": "dft", "energy_above_hull_meV_per_atom": 0, "magnetic_order": "none"}, "notes_on_the_results": {"notes": ["Of the 7.36 that the ions add to the mean permittivity, 1.39 comes from the vibration at 291 cm⁻¹ (kinetic energy 50% Ge, 37% O and 12% Si), 1.23 from that at 122 cm⁻¹ (68% Ca and 22% Ge) and 1.11 from that at 339 cm⁻¹ (47% O, 30% Ge and 16% Ca). The polar vibrations' mean frequency, weighted by what each adds and taken over inverse squares, is 228 cm⁻¹.", "The lowest optical vibration's kinetic energy is 75% Ca and 22% O, and the highest one's 72% O and 28% Si.", "The structure's symmetry forbids piezoelectricity."]}, "run_times": {"this_property": ["r²SCAN DFPT Γ-point phonons, permittivity and Born charges with their ground state (16 atoms, 63 k-points, further k-points of its own for the field's response): 18 s on 16 vCPUs (AMD EPYC)."]}}